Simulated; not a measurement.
{"formula": "Pt3Ga", "space_group": "I4/mcm", "property": "phonon-limited electrical resistivity", "method": {"name": "An attempt at harmonic phonons and their coupling to the electrons by linear response in r²SCAN, without spin–orbit coupling", "program": "dft", "known_error": "In our tests, several metals that have been made had an imaginary phonon in PBEsol, and of the 48 that didn't, three had one in r²SCAN."}, "notes": ["The remaining notes are on the crystal's structure and ground state.", "A measured crystal that otherwise matches it is reported with a distortion to a lower symmetry, which the calculated one lacks."], "values": {"resistivity_300K_microohm_cm": null}, "structure": {"cell": {"a": 5.495, "c": 7.935}, "sites": [["Pt", "4a", 0, 0, 0.25], ["Pt", "8h", 0.2063, 0.7063, 0], ["Ga", "4b", 0, 0.5, 0.25]], "relaxed_in": "r²SCAN", "starting_structure": "a calculated one from the Materials Project"}, "ground_state": {"method": "r²SCAN", "program": "dft", "energy_above_hull_meV_per_atom": 0, "magnetic_order": "none"}, "notes_on_the_results": {"notes": ["No value is given. In r²SCAN it has an imaginary harmonic phonon, of 3.9i meV at q = (0, 0, 1) in the reciprocal axes of the cell that is given. The crystal may distort, or be held by its atoms' own motion, or the functional may be wrong. A mode this small can also come from too few k-points. In that phonon, Pt has 81% of the atoms' mean square displacement and Ga 19%. That displacement is 79% in the plane of a and b and 21% along c. Of the mean square motion between Pt and its nearest neighbours (Ga and Pt), 1% is along the bonds and the rest across them. Spin–orbit coupling is left out, which may matter with Pt."]}, "run_times": {"this_property": ["r²SCAN single point, 2 runs (8 atoms): 5 s (75 k-points) and 10 s (9×9×9 k-mesh) on 4 vCPUs (AMD EPYC).", "r²SCAN relaxation (8 atoms, 7×7×7 k-mesh, 3 steps): 10 s on 4 vCPUs (AMD EPYC).", "r²SCAN DFPT electron–phonon coupling with its ground state, Boltzmann resistivity and Eliashberg equations, stopped early after an imaginary phonon (8 atoms, 128 k-points, 16-point q-mesh): 76 s on 60 vCPUs (Intel Xeon).", "Together these used 78 vCPU-minutes."]}}